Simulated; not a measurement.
{"formula": "C14H12CoF2O6", "space_group": "P2_1/c", "property": "electric field gradients and quadrupole couplings", "method": {"name": "r²SCAN+rVV10", "program": "dft", "known_error": "In our tests on 74 crystals, none a known magnet or with a U, 83 quadrupole couplings lay typically 10% from the measured ones, but small ones can be far off, and in four salts with nearly degenerate d orbitals Fe's Mössbauer splittings were mostly 1.6 to 3 times too large."}, "notes": ["The gradients are for atoms at rest. Vzz is the tensor's principal value of largest size. A coupling is the size of eQVzz/h, for the isotope's tabulated quadrupole moment Q (Stone, IAEA, INDC(NDS)-0833, 2021). A site's number counts its element's sites in the structure's order.", "The gradients are those of the magnetic state, whose order, uneven filling of the orbitals or slight distortion can give a site a gradient or an asymmetry that the structure's symmetry forbids. Where it makes a site's atoms differ, the largest is given. An NQR line leaves out the hyperfine field of that order, which would split it.", "Our tests had no ²H. Where water or a CH₃, NH₃ or NH₄ group turns, a measured coupling is an average, and can be far smaller.", "The remaining notes are on the crystal's structure and ground state.", "Without a U, the gap in r²SCAN+rVV10 of a compound with moments on an open d shell can be several times too narrow.", "r²SCAN+rVV10 can choose the wrong magnetic order, or give one to a crystal that really has none."], "caution": "The crystal's structure or ground state is in some doubt; see the notes after the results.", "values": {"sites": {"Co": {"Vzz_1e21_V_per_m2": 10.5, "asymmetry": 0.72, "Vzz_axis": "at 61° to its shortest bond (to O)", "isotope": "59Co", "quadrupole_coupling_size_MHz": 107, "highest_NQR_line_MHz": 21.6}, "H1": {"Vzz_1e21_V_per_m2": 3.32, "asymmetry": 0.15, "isotope": "2H", "quadrupole_coupling_size_MHz": 0.23, "highest_NQR_line_MHz": 0.181}, "H2": {"Vzz_1e21_V_per_m2": 3.54, "asymmetry": 0.11, "isotope": "2H", "quadrupole_coupling_size_MHz": 0.244, "highest_NQR_line_MHz": 0.19}, "H3": {"Vzz_1e21_V_per_m2": 2.82, "asymmetry": 0.06, "isotope": "2H", "quadrupole_coupling_size_MHz": 0.195, "highest_NQR_line_MHz": 0.149}, "H4": {"Vzz_1e21_V_per_m2": 2.89, "asymmetry": 0.04, "isotope": "2H", "quadrupole_coupling_size_MHz": 0.199, "highest_NQR_line_MHz": 0.152}, "H5": {"Vzz_1e21_V_per_m2": 2.92, "asymmetry": 0.07, "isotope": "2H", "quadrupole_coupling_size_MHz": 0.202, "highest_NQR_line_MHz": 0.155}, "H6": {"Vzz_1e21_V_per_m2": 2.91, "asymmetry": 0.07, "isotope": "2H", "quadrupole_coupling_size_MHz": 0.201, "highest_NQR_line_MHz": 0.154}, "C1": {"Vzz_1e21_V_per_m2": 3.76, "asymmetry": 0.54}, "C2": {"Vzz_1e21_V_per_m2": 1.87, "asymmetry": 0.62}, "C3": {"Vzz_1e21_V_per_m2": 3.43, "asymmetry": 0.09}, "C4": {"Vzz_1e21_V_per_m2": 3.42, "asymmetry": 0.03}, "C5": {"Vzz_1e21_V_per_m2": 2.11, "asymmetry": 0.32}, "C6": {"Vzz_1e21_V_per_m2": 2.14, "asymmetry": 0.26}, "C7": {"Vzz_1e21_V_per_m2": -4.66, "asymmetry": 0.71}, "O1": {"Vzz_1e21_V_per_m2": -12.7, "asymmetry": 0.78, "isotope": "17O", "quadrupole_coupling_size_MHz": 7.87, "highest_NQR_line_MHz": 2.16}, "O2": {"Vzz_1e21_V_per_m2": -13.1, "asymmetry": 0.71, "isotope": "17O", "quadrupole_coupling_size_MHz": 8.11, "highest_NQR_line_MHz": 2.25}, "O3": {"Vzz_1e21_V_per_m2": -12.9, "asymmetry": 0.54, "isotope": "17O", "quadrupole_coupling_size_MHz": 8.01, "highest_NQR_line_MHz": 2.29}, "F": {"Vzz_1e21_V_per_m2": 27.0, "asymmetry": 0.2}}}, "structure": {"cell": {"a": 14.694, "b": 6.581, "c": 7.099, "beta": 100.21}, "sites": [["Co", "2a", 0, 0, 0], ["H", "4e", 0.0307, 0.1444, 0.401], ["H", "4e", 0.0737, 0.1312, 0.6192], ["H", "4e", 0.2071, 0.1212, 0.9128], ["H", "4e", 0.252, 0.0198, 0.392], ["H", "4e", 0.3717, 0.1694, 0.0774], ["H", "4e", 0.4158, 0.5285, 0.0645], ["C", "4e", 0.1251, 0.7327, 0.2856], ["C", "4e", 0.2208, 0.7022, 0.3894], ["C", "4e", 0.2536, 0.5072, 0.442], ["C", "4e", 0.2789, 0.63, 0.933], ["C", "4e", 0.3441, 0.4793, 0.5339], ["C", "4e", 0.3692, 0.6553, 0.0272], ["C", "4e", 0.3996, 0.6495, 0.5742], ["O", "4e", 0.0662, 0.2216, 0.5081], ["O", "4e", 0.0681, 0.5828, 0.2737], ["O", "4e", 0.1037, 0.5972, 0.7116], ["F", "4e", 0.4874, 0.6241, 0.6666]], "relaxed_in": "r²SCAN+rVV10", "starting_structure": "a measured one from the Crystallography Open Database"}, "ground_state": {"method": "r²SCAN+rVV10", "program": "dft", "energy_above_hull_meV_per_atom": 206, "magnetic_order": "ferromagnetic", "kind_of_order_is_decided_in_this_method": false}, "notes_on_the_results": {"notes": ["By Löwdin's projections, Co's d orbitals hold 7.25 electrons, and dxy + dx²−y² − (dxz + dyz)/2 − dz² is +0.37, with z along the axis of Vzz. These counts move charge from anions to cations, so they compare only between sites with like neighbours, and to about 0.03 electron. A positive imbalance makes Vzz more positive, but uneven p orbitals, which aren't counted, often outweigh it.", "The remaining notes are on the crystal's structure and ground state.", "The magnetic order is undecided, since the lowest states are too close to rank with confidence."]}, "run_times": {"this_property": ["r²SCAN+rVV10 single point with electric field gradients (70 atoms, 60 k-points, spin-polarised): 1.8 min on 16 vCPUs (AMD EPYC).", "r²SCAN+rVV10 single point (70 atoms, 60 k-points, spin-polarised): 92 s on 16 vCPUs (AMD EPYC).", "Together these used 54 vCPU-minutes."]}}